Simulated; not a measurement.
{"formula": "HoNiBi", "space_group": "F-43m", "property": "Bader charges", "method": {"name": "r²SCAN, with Bader's analysis of the density", "program": "our DFT code", "known_error": "In our tests on ten compounds of lanthanides with 4f in the core, our DFT code's charge on the lanthanide was 0.03 to 0.08 e higher than VASP's, and no other element's differed by more."}, "notes": ["A Bader charge is not an oxidation state: in a salt it's usually smaller, and in an alloy it also counts how the atoms share the space.", "Our own script averages the atoms' charges, and gives any maximum of the density on a bond between two like atoms of a non-metal or metalloid to those atoms.", "The values leave out spin–orbit coupling.", "The remaining notes are on the crystal's structure and ground state.", "Ho is calculated as trivalent, with its 4f electrons held in the core, so their moment and levels are left out. Its PAW file is pslibrary's, regenerated with an added f projector that was set by agreement with VASP.", "Without spin–orbit coupling, the gap in r²SCAN of a compound of Pb, Bi or Po can be far wider than the real one, as it is in PbTe and Bi₂Te₃.", "The ground state's values with spin–orbit coupling are our DFT code's without it, plus the changes that VASP finds in r²SCAN, since our DFT code can't add it with our PAW files that hold 4f electrons in the core."], "caution": "The crystal's structure or ground state is in some doubt; see the notes after the results.", "values": {"mean_charges_e": {"Ho": 1.51, "Ni": -0.78, "Bi": -0.74}, "mean_basin_volumes_Å3": {"Ho": 16.9, "Ni": 17.4, "Bi": 31.5}}, "structure": {"cell": {"a": 6.407}, "sites": [["Ho", "4a", 0, 0, 0], ["Ni", "4c", 0.25, 0.25, 0.25], ["Bi", "4b", 0.5, 0.5, 0.5]], "relaxed_in": "r²SCAN", "starting_structure": "a calculated one from the Materials Project"}, "ground_state": {"method": "r²SCAN", "program": "our DFT code", "energy_above_hull_meV_per_atom": 0, "magnetic_order_without_4f_moments": "none"}, "notes_on_the_results": {"notes": ["The remaining notes are on the crystal's structure and ground state.", "The ground state's band edges weren't searched for again with spin–orbit coupling, so its gap with that may be too wide."]}, "run_times": {"this_property": ["Our DFT code, r²SCAN single point with Bader charges (3 atoms, 8×8×8 k-mesh): 5 s on 4 vCPUs (AMD EPYC)."]}}